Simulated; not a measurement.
{"formula": "NiCoFeF6", "space_group": "P4_2nm", "property": "lattice thermal conductivity", "of": {"temperature_K": 300}, "method": {"name": "the phonons' Boltzmann equation with three-phonon, four-phonon and isotope scattering but none by spins, and wave-like tunnelling between branches, on forces from r²SCAN+U", "program": "The DFT code, phono3py 4.13 and FourPhonon 1.3, with our own scripts for the force constants", "known_error": "In our test of r²SCAN near 300 K on 44 crystals that are bonded in three dimensions, it lay typically 13% above single crystals' measured values and 50% above polycrystals', and one in ten was off by a factor of 2. None of those was a metal or a magnet, or held hydrogen."}, "notes": ["The crystal is taken as perfectly ordered, and any mixing of its elements on one kind of site, as in a solid solution, would usually lower the conductivity, and greatly if their masses differ widely.", "The conductivity is a mean over directions, for the perfect lattice as it is at 0 K, whether or not that survives to this temperature.", "The force constants were fitted to the forces in 78 randomly displaced supercells, with Born charges found by perturbation theory with PBEsol+U, on the crystal as relaxed in that, with a U of 3.32 eV on Co, 3.5 eV on Fe and 6.2 eV on Ni.", "The forces are those of the antiferromagnetic state that was calculated, at 0 K. Heat that the spins carry is left out, and so is their scattering of phonons. That scattering would lower the lattice's part, above all where the spins are disordered. In our test at 300 K, MnF₂, MnO and MnTe, and NiO and Fe₂O₃ with a U, came out at 0.7 to 1.4 times their measured conductivities, but Cr₂O₃ at 3.4 times.", "The strongest bonds set the cubic forces' share, which says little of a loosely held atom.", "The carriers' medians are weighted by the heat that each mode carries, and that of the free path needn't be the product of the other two. These medians follow whichever modes still carry the heat, so more scattering can raise them.", "Branches are counted from the lowest at each wavevector.", "The phonons' mesh has 405 wavevectors, and a listed mode's share of the heat is that of all its equivalent wavevectors together. The modes nearest Γ also stand for the longer waves that the mesh misses, so their shares, and those of the lowest frequencies, depend on the mesh.", "Tunnelling between branches is in the conductivity, and is left out of the shares of the heat and of the medians.", "An element's sites are numbered in the order in which the structure lists them.", "The heat capacity and the diffusivity too are the vibrations' alone.", "Wavevectors q are in the reciprocal axes of the conventional cell.", "The remaining notes are on the crystal's structure and ground state.", "In our tests on five chlorides and bromides, the gap in r²SCAN with a U was up to 1.5 eV too narrow. We have tested no fluoride, whose gap may be several eV too narrow.", "r²SCAN+U can choose the wrong magnetic order, or give one to a crystal that really has none."], "structure": {"cell": {"a": 4.689, "c": 9.555}, "sites": [["Ni", "2a", 0, 0, 0], ["Co", "2a", 0, 0, 0.334], ["Fe", "2a", 0, 0, 0.6667], ["F", "4c", 0.1951, 0.1951, 0.1642], ["F", "4c", 0.1971, 0.1971, 0.839], ["F", "4c", 0.2001, 0.2001, 0.4974]], "relaxed_in": "r²SCAN+U (U = 2.4 eV on Ni, 2.3 eV on Co and 2.5 eV on Fe)", "starting_structure": "a calculated one from the Alexandria database"}, "values": {"conductivity_W_per_m_K": 8.9, "conductivity_by_axis_W_per_m_K": {"a": 7.9, "b": 7.9, "c": 11}, "isotopically_pure_conductivity_W_per_m_K": 9.0, "conductivity_in_100_nm_grains_W_per_m_K": 6.7, "conductivity_by_axis_within_one_100_nm_grain_W_per_m_K": {"a": 6.0, "b": 6.0, "c": 8.2}, "frequency_below_which_heat_is_carried_in_100_nm_grains_cm-1": {"50%": 95, "90%": 215}, "percent_of_heat_by_the_lowest_three_branches_in_100_nm_grains": 48, "lattice_thermal_diffusivity_mm2_per_s": 2.9, "isochoric_heat_capacity_MJ_per_m3_K": 3.03, "heat_carriers": {"median_free_path_nm": 20, "median_speed_km_per_s": 2.9, "median_lifetime_ps": 6.0, "percent_of_heat_capacity_that_carries_half_the_heat": 2.0}, "frequency_below_which_heat_is_carried_cm-1": {"50%": 83, "90%": 202}, "percent_of_heat_by_frequency_cm-1": {"0 to 50": 30, "50 to 100": 33, "100 to 150": 20, "150 to 200": 7, "200 to 250": 5, "250 to 300": 3, "over 300": 2}, "percent_of_heat_by_branch": {"1": 25, "2": 19, "3": 13, "4": 5, "5": 3, "6": 4, "7 to 54": 30}, "modes_that_carry_the_most_heat": [{"branch": 1, "at": "q = (1/9, 0, 1/5)", "equivalent_wavevectors": 8, "frequency_cm-1": 29, "speed_km_per_s": 2.8, "lifetime_ps": 59, "percent_of_heat": 3.3}, {"branch": 3, "at": "q = (1/9, 0, 1/5)", "equivalent_wavevectors": 8, "frequency_cm-1": 63, "speed_km_per_s": 6.0, "lifetime_ps": 12, "percent_of_heat": 3.0}, {"branch": 3, "at": "q = (0, 0, 1/5)", "equivalent_wavevectors": 2, "frequency_cm-1": 46, "speed_km_per_s": 6.6, "lifetime_ps": 35, "percent_of_heat": 2.9}, {"branch": 3, "at": "q = (1/9, 0, 0)", "equivalent_wavevectors": 4, "frequency_cm-1": 42, "speed_km_per_s": 5.2, "lifetime_ps": 22, "percent_of_heat": 2.7}, {"branch": 1, "at": "q = (1/9, 0, 0)", "equivalent_wavevectors": 4, "frequency_cm-1": 23, "speed_km_per_s": 2.9, "lifetime_ps": 62, "percent_of_heat": 2.3}, {"branch": 2, "at": "q = (1/9, 0, 0)", "equivalent_wavevectors": 4, "frequency_cm-1": 35, "speed_km_per_s": 4.4, "lifetime_ps": 26, "percent_of_heat": 2.3}, {"branch": 2, "at": "q = (1/9, 0, 1/5)", "equivalent_wavevectors": 8, "frequency_cm-1": 40, "speed_km_per_s": 4.0, "lifetime_ps": 19, "percent_of_heat": 2.2}, {"branch": 2, "at": "q = (1/9, 1/9, 1/5)", "equivalent_wavevectors": 8, "frequency_cm-1": 45, "speed_km_per_s": 3.5, "lifetime_ps": 23, "percent_of_heat": 1.9}], "heat_capacity_weighted_anharmonic_linewidth_percent_of_frequency": 2.1, "cubic_forces_at_classical_thermal_displacements_percent_of_harmonic": 22, "four_phonon_percent_of_heat_carrying_phonons_scattering": 11, "tunnelling_percent_of_conductivity": 7}, "ground_state": {"method": "r²SCAN+U", "program": "dft", "energy_above_hull_meV_per_atom": 3, "magnetic_order": "antiferromagnetic"}, "notes_on_the_results": {"notes": ["The conductivity would be 11% higher without four-phonon scattering, and unchanged in the relaxation-time approximation.", "Our own correction for the longest sound waves, which phono3py's mesh samples poorly, gives 10% of the conductivity.", "The grains' walls are taken to scatter every phonon. The conductivity in grains includes 0.66 W/(m K) of tunnelling, which was calculated again with the walls' scattering added to the modes' widths. The values by axis within one grain include tunnelling.", "Tunnelling isn't calculated again for the mean values without four-phonon scattering and with one isotope of each element, but is held at 0.66 W/(m K).", "By the fitted force constants, the lowest optical mode at Γ is 59 cm⁻¹, moving the atoms mostly perpendicular to c, with 100% of its kinetic energy on F (35% on F3 and 34% on F2); and the lowest mode of the waves that double the cell, at Z, is 49 cm⁻¹, moving the atoms mostly perpendicular to c, with 39% of its kinetic energy on F (14% on F2 and 13% on F3), 21% on Fe, 20% on Ni and 20% on Co. A mode can be low because its atoms are heavy, so these shares needn't show which atom is held most loosely.", "A separate calculation of its harmonic spectrum, by frozen waves, found no imaginary mode at its own wavevectors."]}, "run_times": {"this_property": ["Drawing of randomly displaced supercells: 2 s on 4 vCPUs (AMD EPYC).", "r²SCAN+U single point, 82 runs (spin-polarised): from 41 s (54 atoms, 2×2×2 k-mesh) to 6.6 min (90 atoms, 6 k-points) on 16 vCPUs (AMD EPYC), summing to 2.6 h.", "PBEsol+U single point, 5 runs (18 atoms, spin-polarised): from 16 s (32 k-points, light settings) to 49 s (192 k-points) on 4 vCPUs (AMD EPYC), summing to 2.3 min.", "PBEsol+U search for the lowest filling of the orbitals, 2 runs (18 atoms, 18 k-points, spin-polarised, light settings): 15 to 78 s each on 4 vCPUs (AMD EPYC).", "PBEsol+U relaxation (18 atoms, 75 k-points, spin-polarised, 5 steps): 14 s on 16 vCPUs (AMD EPYC).", "PBEsol+U single point with band energies, 2 runs (18 atoms, 192 k-points, spin-polarised): 27 s (bands at 86 k-points) and 37 s (bands at 61 k-points) on 16 vCPUs (AMD EPYC).", "PBEsol+U DFPT permittivity and Born charges with their ground state (18 atoms, 64 k-points, 64-point k-mesh for the field's response in a reduced basis, spin-polarised): 2.7 min on 16 vCPUs (AMD EPYC).", "phono3py and FourPhonon, phonon Boltzmann transport with three-phonon scattering and randomly sampled four-phonon processes, after a fit of force constants to given forces (18 atoms, 405 three-phonon q-points): 2.5 min on 16 vCPUs (Intel Xeon).", "Together these used 44 vCPU-hours."]}}